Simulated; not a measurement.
{"formula": "CuSbS2", "space_group": "P-1", "property": "relaxed structure and formation energy", "method": {"name": "r²SCAN+rVV10", "program": "dft", "known_error": "On layered crystals in our tests, it missed measured formation enthalpies by 0.08 eV per atom and volumes by 1.9% on average. Its competing phases and elements may have used any of our builds. Put on one zero, their energies agreed within 0.13 meV per atom in nine of ten, but about one magnetic run in fifty ended in another state."}, "notes": ["A learned potential took the relaxation's first steps, and DFT finished it. No distortion of lower symmetry was looked for, except any that an order of spins or orbitals brings, so the crystal may be unstable against one.", "The values with spin–orbit coupling rest on a further run, with no atom moved. All the others leave it out.", "The hull is built from a list of measured and predicted phases of these elements, in the same method. Most of those were relaxed by a learned potential and then loosely by DFT, which in a few left the potential's cell as it was.", "In our tests the cohesive energies of 22 transition metals missed by 0.4 eV per atom on average, and a compound carries its elements' errors in proportion.", "A label such as S1 counts that element's sites, in the structure's order.", "The formation energy is relative to fcc Cu, rhombohedral Sb and orthorhombic S₈.", "r²SCAN+rVV10 puts Cu's and Ag's filled d levels too high, so such a compound's gap is typically 0.6 to 1.1 eV too narrow, and can close."], "caution": "Some of these results are doubtful; see the notes after them.", "values": {"formation_energy_eV_per_atom": -0.193, "energy_above_hull_meV_per_atom": 137, "cohesive_energy_eV_per_atom": 3.46, "band_gap_eV": 0.67, "gap_is_direct": false, "least_direct_gap_eV": 0.82, "density_g_per_cm3": 4.55, "volume_Å3_per_atom": 22.78, "magnetic_order": "none", "formation_energy_with_spin_orbit_eV_per_atom": -0.187, "band_gap_with_spin_orbit_eV": 0.67, "least_direct_gap_with_spin_orbit_eV": 0.8, "dimensions_of_bonding": 2, "is_polar": false, "nearest_neighbours_Å": {"Cu–S": 2.2, "Sb–S": 2.47}, "neighbours": {"Cu": "3 S (2 at 2.20 and 1 at 2.45 Å) and 1 Cu at 2.48 Å [CuS₃, with angles of 99, 116 and 131°]", "Sb": "5 S (4 at 2.47 to 2.80 and 1 at 3.32 Å) and 1 Cu at 3.32 Å [1 more S at 3.42 Å]", "S1": "1 Cu at 2.20 Å and 3 Sb (1 at 2.47, 1 at 2.74 and 1 at 3.32 Å)", "S2": "2 Cu at 2.20 and 2.45 Å and 2 Sb at 2.47 and 2.80 Å"}, "shortest_distances_of_other_pairs_Å": {"Sb–Sb": 3.62}, "lowest_mixture_of_other_formulas": [{"formula": "Cu9Sb4S12", "space_group": "R3", "share_of_atoms": 0.694, "formation_energy_eV_per_atom": -0.347, "structure_is_by_analogy": true}, {"formula": "Sb2S3", "space_group": "Pnma", "share_of_atoms": 0.278, "formation_energy_eV_per_atom": -0.319, "structure_is_from": "the Materials Project"}, {"formula": "Sb", "share_of_atoms": 0.028}], "energy_above_that_mixture_meV_per_atom": 137}, "measured": ["Measured on CuSbS2 (Pnma): band gap 1.5 eV (direct, p-type).", "Measured on CuSbS2 (Pnma): band gap 1.4 eV (powder, diffuse reflectance).", "Measured on CuSbS2 (chalcostibite, Pnma): density 4.95 g/cm³.", "Measured on CuSbS2 (chalcostibite, Pnma): density 4.95 g/cm³ (natural mineral).", "Measured on CuSbS2 (Pnma): formation enthalpy -119 kJ/mol (298 K, EMF).", "Measured on CuSbS2 (Pnma): formation enthalpy -126.9 kJ/mol (powder, 298 K, EMF with a Cu+ solid electrolyte).", "Measured on CuSbS2 (Pnma): optical gap 1.4 eV (taken as an indirect edge, at an unstated temperature, by diffuse reflectance, on a powder).", "Measured on CuSbS2 (phase not stated): smallest direct gap 1.69 eV (4 K, optical absorption).", "Measured on CuSbS2 (Pnma): smallest direct gap 1.45 eV (powder, diffuse reflectance).", "Measured on CuSbS2 (Pnma): volume 20.70 Å³/atom (diffraction).", "Measured on CuSbS2 (Pnma): volume 20.69 Å³/atom (diffraction)."], "structure": {"cell": {"a": 5.721, "b": 5.837, "c": 6.622, "alpha": 118.34, "beta": 102.49, "gamma": 98.08}, "sites": [["Cu", "2i", 0.0432, 0.029, 0.3368], ["Sb", "2i", 0.4094, 0.6387, 0.7818], ["S", "2i", 0.1841, 0.3661, 0.29], ["S", "2i", 0.3407, 0.1854, 0.734]], "relaxed_in": "r²SCAN+rVV10", "before_relaxation": {"source": "a calculated one from the Alexandria database", "space_group": "P-1", "cell": {"a": 5.911, "b": 5.945, "c": 6.745, "alpha": 112.13, "beta": 107.12, "gamma": 100.14}, "sites": [["Cu", "2i", 0.0337, 0.0455, 0.3437], ["Sb", "2i", 0.412, 0.6219, 0.7577], ["S", "2i", 0.1783, 0.3684, 0.2798], ["S", "2i", 0.3502, 0.1906, 0.751]]}}, "notes_on_the_results": {"notes": ["With a gap as narrow as this crystal's, r²SCAN+rVV10 can put the wrong valley lowest, as it does in Ge.", "Through its 3 S, Cu shares edges with 1 Cu and 1 Sb, and corners with 5 Sb. Through its 5 S, Sb shares edges with 1 Cu and 3 Sb, and corners with 5 Cu and 2 Sb (Sb–S–Sb 162°).", "The strongest bonds, judged by their lengths, form layers, and the shortest contact between those is Sb–S at 3.32 Å.", "Another structure of this formula, a measured one (COD 9009503) in space group Pnma, lies 135 meV per atom below the crystal. That structure has a formation energy of −0.327 eV per atom and 20.5 Å³ per atom, and is listed with 16 atoms in its primitive cell. On its own mesh of k-points, that structure's gap is 1.0 eV in r²SCAN+rVV10.", "No moments survive from a start with parallel spins.", "The band gap is indirect, from a point near k = (0.32, −0.38, 0) to a point near k = (0.45, 0.51, −0.4). The least direct gap lies at a point near k = (−0.4, 0.44, 0.02). Here k is in the reciprocal axes of the conventional cell."]}, "run_times": {"relaxation_and_ground_state": ["The learned potential PET-MAD, first guess at the structure, which DFT may not use (8 atoms): 15 s on 4 vCPUs (AMD EPYC).", "r²SCAN+rVV10 single point, 2 runs (8 atoms): 10 s (80 k-points) and 33 s (48 k-points, spin-polarised) on 4 vCPUs (Intel Xeon).", "r²SCAN+rVV10 relaxation, 2 runs (8 atoms): 16 s (245 k-points, 9 steps) and 35 s (100 k-points, 12 steps) on 16 vCPUs.", "r²SCAN+rVV10 single point with band energies, 4 runs (8 atoms, 150 k-points): from 9 s (bands at 75 k-points) to 24 s (bands at 366 k-points) on 16 vCPUs (Intel Xeon), summing to 58 s.", "r²SCAN+rVV10+SOC single point with band energies (8 atoms, 80 k-points, bands at 18 k-points): 24 s on 16 vCPUs (Intel Xeon).", "Together these used 39 vCPU-minutes."]}}